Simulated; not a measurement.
{"formula": "Na2RhF5", "space_group": "Cmcm", "property": "band gap", "method": {"name": "HSE06, without phonons or spin–orbit coupling, but for the values that name the coupling", "program": "dft", "known_error": "In our tests on 13 compounds of Ru, Rh or Os without moments, to which it gave under 2.3 eV, HSE06's gap was always wider than the measured one, by 0.35 eV on average."}, "notes": ["If this gap lies between the filled and the empty d levels of Rh, excitations within that shell can absorb light far below it.", "Coordinates of k are in the reciprocal axes of the conventional cell."], "values": {"band_gap_eV": 2.92, "gap_type": "indirect", "valence_top_at": "zone-boundary point k = (0.5, 0.5, 0)", "conduction_bottom_at": "zone-boundary point k = (0, 1, 0)", "least_direct_gap_eV": 2.97, "least_direct_gap_at": "zone-boundary point k = (0, 1, 0)", "band_gap_with_spin_orbit_eV": 2.85}, "structure": {"cell": {"a": 3.987, "b": 11.376, "c": 10.675}, "sites": [["Na", "8f", 0, 0.1412, 0.0647], ["Rh", "4c", 0, 0.835, 0.25], ["F", "4c", 0, 0.3107, 0.25], ["F", "8f", 0, 0.0457, 0.6187], ["F", "8f", 0, 0.2821, 0.61]], "relaxed_in": "r²SCAN", "starting_structure": "a calculated one from the Alexandria database"}, "ground_state": {"method": "r²SCAN", "program": "dft", "energy_above_hull_meV_per_atom": 59, "band_gap_eV": 1.05, "magnetic_order": "none"}, "notes_on_the_results": {"notes": ["The gap with spin–orbit coupling is HSE06's, less the 0.07 eV that the coupling takes from the gap in r²SCAN on this structure."]}, "run_times": {"this_property": ["HSE06 single point (16 atoms, 96 k-points): 19 s on 16 vCPUs (AMD EPYC).", "r²SCAN+SOC single point with band energies (16 atoms, 48 k-points, with a search for the band edges over many further k-points): 13 s on 16 vCPUs (Intel Xeon).", "Together these used 8.5 vCPU-minutes.", "Of these, the runs added for a study of the band edges with spin–orbit coupling (methods run: r²SCAN+SOC) used 3.5 vCPU-minutes.", "A calculation may also rest on runs that weren't added for it."]}}